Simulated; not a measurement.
{"formula": "AgAu5Ge", "space_group": "P4/mmm", "property": "Mössbauer parameters", "of": {"nucleus": "197Au"}, "method": {"name": "r²SCAN", "program": "dft", "known_error": "Those of linear gold(I) were 11 to 38% too small, and those of square-planar gold(III) up to 1.9 mm/s off, most of all where the measured one is near zero."}, "notes": ["Spin–orbit coupling is left out, which can move the gradients at and beside Au. In our tests it moved some heavy elements' by next to nothing, and Bi's in Bi₂Se₃ by over half."], "caution": "Some of these results are doubtful; see the notes after them.", "structure": {"cell": {"a": 4.286, "c": 6.946}, "sites": [["Ag", "1a", 0, 0, 0], ["Au", "1c", 0.5, 0.5, 0], ["Au", "4i", 0, 0.5, 0.281], ["Ge", "1d", 0.5, 0.5, 0.5]], "relaxed_in": "r²SCAN", "starting_structure": "a calculated one from the Alexandria database"}, "values": {"sites": {"Au1": {"isomer_shift_mm_per_s": null, "quadrupole_splitting_mm_per_s": 0.15, "Vzz_1e21_V_per_m2": 1.45, "asymmetry": 0, "Vzz_axis": "along c"}, "Au2": {"isomer_shift_mm_per_s": null, "quadrupole_splitting_mm_per_s": 0.59, "Vzz_1e21_V_per_m2": 5.39, "asymmetry": 0.47, "Vzz_axis": "at right angles to c"}}}, "ground_state": {"method": "r²SCAN", "program": "dft", "energy_above_hull_meV_per_atom": 55, "magnetic_order": "none"}, "notes_on_the_results": {"notes": ["The parameters are for atoms at rest. Velocities are for the γ ray of 77.3 keV. The splitting has the sign of eQVzz, for the ground level's tabulated quadrupole moment Q of +547 mb (Stone, IAEA, INDC(NDS)-0833, 2021). A site's number counts its element's sites in the structure's order.", "At Au1 the isomer shift comes out as −0.24 mm/s.", "At Au1, a coarser mesh of k-points changes the quadrupole splitting by 0.03 mm/s.", "At Au2 the isomer shift comes out as +0.90 mm/s.", "By Löwdin's projections in the DFT code, Au1's d orbitals hold 9.75 electrons, and dxy + dx²−y² − (dxz + dyz)/2 − dz² is +0.03, with z along the axis of Vzz; Au2's d orbitals hold 9.72 electrons, and dxy + dx²−y² − (dxz + dyz)/2 − dz² is −0.09, with z along the axis of Vzz. These counts move charge from anions to cations, so they compare only between sites with like neighbours, and to about 0.03 electron. A positive imbalance makes Vzz more positive, but uneven p orbitals, which aren't counted, often outweigh it.", "The isomer shift is against a source in Pt, from the density at the nucleus by a straight line that is fitted to the measured shifts of 12 sites. It misses those by nearly a fifth of their range, so the shift isn't given as a value."]}, "run_times": {"this_property": ["r²SCAN single point with electric field gradients (7 atoms, 3,072 k-points): 2.1 min on 4 vCPUs (Intel Xeon).", "r²SCAN single point with electric field gradients on a coarser k-mesh as a check (7 atoms, 1,440 k-points): 67 s on 4 vCPUs (Intel Xeon).", "r²SCAN single point (7 atoms, 640 k-points): 18 s on 4 vCPUs (AMD EPYC).", "Together these used 14 vCPU-minutes."]}}